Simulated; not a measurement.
{"formula": "Ca2Ni3B6", "space_group": "Cmmm", "property": "optical response and colour of a metal", "method": {"name": "r²SCAN", "program": "dft", "known_error": "In our tests on 21 metals, its reflectance near 633 nm missed the measured one by 4 percentage points in the median, but by 19 to 28 in copper, TiN and AuAl₂, and in an earlier test by 38 in VN."}, "notes": ["The spectrum is that of independent particles, without local fields or spin–orbit coupling. The free electrons' damping isn't calculated, but taken as 0.1 eV. The transitions between bands are smeared by 0.1 eV, and their lifetimes, which would smooth peaks and dips, are left out.", "A reflectance is a flat surface's at normal incidence, and the colour is that of its mirror reflection in daylight. They and ε are means over polarisations. The film is free-standing and has that mean ε, and the sunlight is AM1.5G. The sphere is far smaller than the wavelength, and a value for a range is a mean over photon energy.", "The lowest plasmon is taken as the first energy at which ε₁ rises through zero with an ε₂ under 2, or under 5 if that zero is sharp. The strongest peak of energy loss can lie far higher. Over 8 eV ε₁ often grazes zero, so the plasmon can be many eV wide, and another zero could have counted. Its energy hasn't been tested against measurement."], "structure": {"cell": {"a": 7.706, "b": 8.664, "c": 3.453}, "sites": [["Ca", "4i", 0, 0.2243, 0], ["Ni", "2c", 0.5, 0, 0.5], ["Ni", "4g", 0.2763, 0, 0], ["B", "4h", 0.1142, 0, 0.5], ["B", "8q", 0.2382, 0.3505, 0.5]], "relaxed_in": "r²SCAN", "starting_structure": "a calculated one from the Alexandria database"}, "values": {"unscreened_plasma_energy_of_free_electrons_eV": 3.47, "least_unscreened_plasma_energy_over_polarisations_eV": 2.92, "polarisation_of_plasmon_and_onset": "along c", "lowest_plasmon_eV": 17.54, "interband_onset_eV": null, "reflectance_percent": {"450 nm": 49, "550 nm": 56, "633 nm": 57, "650 nm": 57}, "permittivity_at_633_nm": {"ε1": -4.0, "ε2": 17}, "interband_ε2": {"0.5 eV": 24, "0.75 eV": 46, "1 eV": 47, "1.25 eV": 38, "1.5 eV": 26, "2 eV": 17, "3 eV": 11, "5 eV": 4.4}, "plasmonic_quality_−ε1/ε2_at_633_nm": 0.23, "colour_CIELAB": {"L*": 79, "a*": -2, "b*": 6, "C*": 6}, "sunlight_absorbed_by_an_opaque_piece_percent": 41, "daylight_through_a_10_nm_film_percent": 27, "width_of_hyperbolic_range_eV": 0.0, "absorption_of_a_small_sphere_in_water_um2_per_um3": {"400 to 700 nm": 20, "700 to 1350 nm": 4.6}, "mean_interband_ε2_from_800_to_2500_nm": 39}, "ground_state": {"method": "r²SCAN", "program": "dft", "energy_above_hull_meV_per_atom": 81, "magnetic_order": "none"}, "notes_on_the_results": {"notes": ["The free electrons' plasma energy is 3.47 eV (2.9 along a, 3.5 along b and 3.9 along c). The plasmon is given for light polarised along c, where the crystal conducts best. That polarisation's ε₁ first rises through zero at 0.51 eV, but with an ε₂ of 43 that is too damped to count as a plasmon. The lowest zero that is sharp, or has little loss, is the plasmon at 17.54 eV.", "Up to 8 eV, the mean ε₂ of the transitions between bands has a local peak of 46 at 1.0 eV. For light polarised along c, the ε₂ of the transitions between bands is already over 1 at 0.3 eV, the lowest energy that is looked at, so no onset is given. A clear window, in which it stays under 1 just above the plasmon, is looked for only where the plasmon lies under 5 eV.", "At 633 nm, by axis, ε is −5.3 + 17i along a, 0.45 + 17i along b and −7.0 + 18i along c. Depending on the polarisation, it reflects 58% along a, 51% along b and 61% along c, a contrast of 10 points.", "Between 0.5 and 5 eV, a small sphere of it in water absorbs with its most prominent peak at 4.29 eV, where its cross-section for each volume is 84 μm² per μm³ and ε is −2.7 + 3.6i for the polarisation that absorbs most. The sphere's plasmon needs ε₁ near −3.5 and a small ε₂.", "From 4.35 eV to 5.50 eV, ε₁ is negative for one polarisation and positive for another, and that is the widest of several such stretches. But to count as hyperbolic it has to be larger in size than ε₂ in both, and no such range is 0.05 eV wide. Within that stretch it comes nearest at 4.60 eV, where ε is 0.80 + 4.9i along a, −0.51 + 5.6i along b and −0.85 + 3.2i along c."]}, "run_times": {"this_property": ["r²SCAN single point with independent-particle optics (11 atoms, 504 k-points, 252-point k-mesh for the optics, 111 bands, k·p interpolation between the k-points): 2.2 min on 4 vCPUs (Intel Xeon)."]}}